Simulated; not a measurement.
{"formula": "Hg3BeS4", "space_group": "I-42m", "property": "Seebeck coefficient against doping and temperature", "of": {"carriers": "electrons"}, "method": {"name": "Boltzmann equation at a constant relaxation time, on HSE06's bands with spin–orbit coupling, as our own script fitted them to its levels and r²SCAN's", "program": "The DFT code and BoltzTraP2 26.3.1", "known_error": "In our tests on 16 doped crystals with gaps under 1 eV in r²SCAN, it missed 66 measured coefficients by 20 μV/K in the median, and nine in ten by under 70."}, "notes": ["BoltzTraP2 interpolated the bands from 175 k-points that symmetry leaves distinct, and misses further points near the edges by about 1 meV.", "Each mass is that of one parabolic band with as many electrons and the same conductivity or Seebeck coefficient.", "The values without an axis are for grains of all orientations side by side.", "While one sign of carrier conducts, the coefficient depends on how the relaxation time changes with energy, and not on its length. The second set of values has scattering in proportion to the density of states, which in doped crystals missed measurements by more, nearly always falling short, and sometimes had the wrong sign.", "The highest power factor is sought among the dopings of 10¹⁷ to 10²¹ per cm³ that give the coefficient the carriers' own sign, and leave the Fermi level within 0.5 eV of the gap.", "Doping only moves the Fermi level in the static crystal's bands, which is crude at 10²¹ per cm³. Phonon drag and polarons are left out, and whether the crystal can be so doped or so heated isn't calculated."], "caution": "Some of these results are doubtful; see the notes after them.", "structure": {"cell": {"a": 5.661, "c": 11.19}, "sites": [["Hg", "2a", 0, 0, 0], ["Hg", "4d", 0, 0.5, 0.25], ["Be", "2b", 0, 0, 0.5], ["S", "8i", 0.2164, 0.2164, 0.39]], "relaxed_in": "r²SCAN", "starting_structure": "a calculated one from the Open Quantum Materials Database"}, "values": {"net_doping_per_cm3": [1e+18, 1e+19, 1e+20, 1e+21], "seebeck_coefficient_microvolt_per_K": {"300 K": [-246, -90, -25, null], "600 K": [-338, -158, -50, null], "900 K": [-395, -208, -74, null]}, "seebeck_coefficient_with_scattering_by_density_of_states_microvolt_per_K": {"300 K": [-196, -54, -6, null], "600 K": [-280, -106, -14, null], "900 K": [-332, -148, -25, null]}, "seebeck_coefficient_by_axis_microvolt_per_K": {"a": {"300 K": [-246, -90, -25, null], "600 K": [-337, -158, -50, null], "900 K": [-395, -207, -74, null]}, "c": {"300 K": [-247, -90, -25, null], "600 K": [-338, -158, -50, null], "900 K": [-395, -208, -75, null]}}, "conductivity_over_relaxation_time_1e18_per_ohm_m_s": {"300 K": [0.19, 1.7, 12, null], "600 K": [0.17, 1.6, 12, null], "900 K": [0.16, 1.5, 11, null]}, "conductivity_over_relaxation_time_by_axis_1e18_per_ohm_m_s": {"a": {"300 K": [0.19, 1.8, 12, null], "600 K": [0.18, 1.7, 12, null], "900 K": [0.16, 1.6, 12, null]}, "c": {"300 K": [0.17, 1.6, 11, null], "600 K": [0.16, 1.5, 11, null], "900 K": [0.14, 1.4, 11, null]}}, "undoped_seebeck_coefficient_microvolt_per_K": {"900 K": -520}, "undoped_seebeck_coefficient_with_scattering_by_density_of_states_microvolt_per_K": {"900 K": -745}, "undoped_seebeck_coefficient_by_axis_microvolt_per_K": {"a": {"900 K": -545}, "c": {"900 K": -464}}, "undoped_conductivity_over_relaxation_time_1e18_per_ohm_m_s": {"900 K": 0.0014}, "undoped_conductivity_over_relaxation_time_by_axis_1e18_per_ohm_m_s": {"a": {"900 K": 0.0014}, "c": {"900 K": 0.0013}}, "undoped_carriers_of_each_sign_per_cm3": {"900 K": 7500000000000000.0}, "fermi_level_above_the_conduction_band_bottom_eV": {"300 K": [0.0, 0.11, 0.42, null], "600 K": [-0.07, 0.08, 0.42, null], "900 K": [-0.16, 0.04, 0.4, null]}, "conductivity_mass_in_electron_masses": {"300 K": [0.15, 0.17, 0.24, null], "600 K": [0.17, 0.18, 0.24, null], "900 K": [0.18, 0.19, 0.25, null]}, "seebeck_mass_in_electron_masses": {"300 K": [0.14, 0.15, 0.18, null], "600 K": [0.15, 0.15, 0.18, null], "900 K": [0.15, 0.16, 0.18, null]}, "highest_power_factor_over_relaxation_time_1e10_W_per_m_K2_s": {"300 K": 1.5, "600 K": 4.1, "900 K": 7.3}, "doping_at_that_power_factor_per_cm3": {"300 K": 4e+18, "600 K": 1e+19, "900 K": 3e+19}, "seebeck_coefficient_at_that_power_factor_microvolt_per_K": {"300 K": -136, "600 K": -133, "900 K": -137}, "gap_of_these_bands_eV": 1.38}, "ground_state": {"method": "r²SCAN", "program": "dft", "energy_above_hull_meV_per_atom": 50, "magnetic_order": "none"}, "notes_on_the_results": {"notes": ["The bands are r²SCAN's, corrected by a fit to HSE06's own levels at 44 k-points. Near the edges the fit misses a point that is left out of it by about 5 meV, on average.", "The bands have a gap of 1.38 eV, against a gap of 0.78 eV in r²SCAN with spin–orbit coupling.", "Within 0.3 eV of their bottom, the conduction bands have minima at Γ (one valley).", "The undoped values hang on the gap, and the coefficient above all on the assumption that electrons and holes have the same relaxation time. At 900 K they hold only for a perfect crystal, since a real one's defects can outnumber so few carriers. At 900 K the coefficient can be tens of μV/K off, since the sums count no state over 18 kT from the Fermi level. At 300 and 600 K the gap is too wide for the sums to give them.", "A null Seebeck coefficient at one doping is where the Fermi level would lie over 0.5 eV beyond the gap, which wasn't calculated.", "The remaining notes are on the crystal's structure and ground state.", "Without spin–orbit coupling, a narrow gap in r²SCAN of a compound of Sb, Te, Hg or Tl can be too wide as well as too narrow."]}, "run_times": {"this_property": ["r²SCAN+SOC single point with band energies, 4 runs (8 atoms, 5×5×5 k-mesh): from 12 s (bands at 20 k-points) to 29 s (bands at 97 k-points) on 16 vCPUs (AMD EPYC), summing to 76 s.", "r²SCAN+SOC single point with band energies (8 atoms, 5×5×5 k-mesh, bands at 6 k-points): 22 s on 4 vCPUs (AMD EPYC).", "Gaussian-process model of a hybrid's correction to the bands, 3 runs: 1 to 2 s each on 4 vCPUs (Intel Xeon), summing to 5 s.", "HSE06+SOC single point with band energies, 2 runs (8 atoms, 3×3×3 k-mesh, light settings): 2.1 min (bands at 17 k-points) and 3.3 min (bands at 21 k-points) on 16 vCPUs (AMD EPYC).", "BoltzTraP2, band interpolation and Boltzmann transport (8 atoms, 10 bands, 175 irreducible k-points): 8 s on 4 vCPUs (Intel Xeon).", "BoltzTraP2, band interpolation and search for valleys (8 atoms, 10 bands, 175 irreducible k-points): 11 s on 4 vCPUs (Intel Xeon).", "Together these used 1.8 vCPU-hours."]}}